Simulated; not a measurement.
{"formula": "LaPd2Au2Zn", "space_group": "Cmmm", "property": "relaxed structure and formation energy", "method": {"name": "r²SCAN", "program": "our DFT code", "known_error": "On alloys and other crystals with few anions or none in our tests, it missed measured formation enthalpies by 0.05 eV per atom and volumes by 1.5% on average. Its competing phases and elements may have used any of our builds. Put on one zero, their energies agreed within 0.13 meV per atom in nine of ten, but about one magnetic run in fifty ended in another state."}, "notes": ["A learned potential took the relaxation's first steps, and DFT finished it. No distortion of lower symmetry was looked for, except any that an order of spins or orbitals brings, so the crystal may be unstable against one.", "The values with spin–orbit coupling rest on a further run, with no atom moved. All the others leave it out. In our tests on six compounds, our DFT code and VASP differed by 0.01 eV per atom on average in the coupling's effect on the formation energy.", "The hull is built from a list of measured and predicted phases of these elements, in the same method. Most of those were relaxed by a learned potential and then loosely by DFT, which in a few left the potential's cell as it was.", "In our tests the cohesive energies of 22 transition metals missed by 0.4 eV per atom on average, and a compound carries its elements' errors in proportion.", "The states at the Fermi level are averaged over about 0.1 eV.", "The formation energy is relative to double hcp La, fcc Pd (ferromagnetic in r²SCAN, unlike the real metal; the moments lower that metal by about 10 meV per Pd atom), fcc Au and hcp Zn.", "Our list of phases has no other structure of this formula, so none was compared."], "structure": {"cell": {"a": 5.653, "b": 9.094, "c": 4.477}, "sites": [["La", "2a", 0, 0, 0], ["Pd", "4f", 0.25, 0.25, 0.5], ["Au", "4i", 0, 0.3395, 0], ["Zn", "2c", 0.5, 0, 0.5]], "relaxed_in": "r²SCAN", "before_relaxation": {"source": "a calculated one from the Open Quantum Materials Database", "space_group": "Cmmm", "cell": {"a": 5.675, "b": 9.173, "c": 4.532}, "sites": [["La", "2a", 0, 0, 0], ["Pd", "4f", 0.25, 0.25, 0.5], ["Au", "4i", 0, 0.3389, 0], ["Zn", "2c", 0.5, 0, 0.5]]}}, "values": {"formation_energy_eV_per_atom": -0.69, "energy_above_hull_meV_per_atom": 52, "cohesive_energy_eV_per_atom": 4.1, "band_gap_eV": 0.0, "states_at_fermi_level_per_eV_per_atom": 0.42, "unenhanced_sommerfeld_coefficient_mJ_per_K2_per_mol_of_atoms": 0.98, "density_g_per_cm3": 11.7, "volume_Å3_per_atom": 19.18, "magnetic_order": "none", "formation_energy_with_spin_orbit_eV_per_atom": -0.701, "band_gap_with_spin_orbit_eV": 0.0, "states_at_fermi_level_with_spin_orbit_per_eV_per_atom": 0.42, "dimensions_of_bonding": 3, "is_polar": false, "nearest_neighbours_Å": {"Au–Zn": 2.67, "Pd–Zn": 2.68, "La–Au": 3.09}, "neighbours": {"La": "6 Au (2 at 3.09 and 4 at 3.18 Å), 8 Pd at 3.49 Å and 4 Zn at 3.61 Å", "Pd": "2 Zn at 2.68 Å, 4 Au at 2.77 Å, 2 Pd at 2.83 Å and 4 La at 3.49 Å [icosahedron]", "Au": "2 Zn at 2.67 Å, 4 Pd at 2.77 Å, 3 Au (1 at 2.92 and 2 at 3.26 Å) and 3 La (1 at 3.09 and 2 at 3.18 Å)", "Zn": "4 Au at 2.67 Å, 4 Pd at 2.68 Å and 4 La at 3.61 Å [icosahedron]"}, "lowest_mixture_of_other_formulas": [{"formula": "LaPdAu2", "space_group": "Cmcm", "share_of_atoms": 0.667, "formation_energy_eV_per_atom": -0.814, "structure_is_from": "Alexandria"}, {"formula": "PdZn", "space_group": "P4/mmm", "share_of_atoms": 0.333, "formation_energy_eV_per_atom": -0.596, "structure_is_from": "the Materials Project"}], "energy_above_that_mixture_meV_per_atom": 52}, "notes_on_the_results": {"notes": ["No lower state came from starting with parallel spins."]}, "run_times": {"relaxation_and_ground_state": ["The learned potential PET-MAD, first guess at the structure, which DFT may not use (6 atoms): 12 s on 4 vCPUs (AMD EPYC).", "Our DFT code, r²SCAN single point, 5 runs (6 atoms): from 7 s (256 k-points, light settings) to 13 s (756 k-points) on 4 vCPUs (AMD EPYC), summing to 53 s.", "Our DFT code, r²SCAN relaxation (6 atoms, 336 k-points, 5 steps): 21 s on 4 vCPUs (AMD EPYC).", "Our DFT code, r²SCAN single point with band energies (6 atoms, 360 k-points, bands at 311 k-points): 12 s on 16 vCPUs (AMD EPYC).", "Our DFT code, r²SCAN single point with density of states (6 atoms, 216 k-points, 1,728-point k-mesh for the density of states): 15 s on 4 vCPUs (AMD EPYC).", "Our DFT code, r²SCAN+SOC single point with density of states (6 atoms, 216 k-points, 1,728-point k-mesh for the density of states): 26 s on 16 vCPUs (AMD EPYC).", "Together these used 17 vCPU-minutes."]}}